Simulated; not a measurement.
{"formula": "K2Mg(CO3)2", "space_group": "R-3m", "property": "the elastic constants, and the bulk, shear and Young's moduli", "method": {"name": "small strains, starting from the crystal as relaxed in r²SCAN+D4", "program": "our DFT code", "run_in": "r²SCAN+D4", "as_run": ["Our DFT code strained the relaxed crystal, in r²SCAN+D4."], "by_quantity": ["bulk modulus: r²SCAN+D4, Hill's mean"], "in_general": "The cell is strained slightly along each independent direction, its atoms are relaxed, and the elastic constants are read from the stresses, in the ground state's own method and magnetic order. The moduli are Hill's means for a dense polycrystal at 0 K. They say how a perfect crystal gives at first, and nothing of when it yields or breaks. Our DFT code, VASP or ABINIT gives the forces and stresses, and our own scripts fit the constants to them. Outside our DFT code they also relax the atoms, and they correct VASP's stress for its cutoff."}, "notes": ["Our DFT code strained the relaxed crystal, in r²SCAN+D4."], "caution": "Some of these results are doubtful; see the notes after them.", "values": {"bulk_modulus_in_GPa": 67, "shear_modulus_in_GPa": 28, "Young's_modulus_in_GPa": 73}, "structure": {"cell": {"a": 5.144, "c": 17.063}, "sites": [["K", "6c", 0, 0, 0.2102], ["Mg", "3a", 0, 0, 0], ["C", "6c", 0, 0, 0.4042], ["O", "18h", 0.1445, 0.8555, 0.5945]], "relaxed_in": "r²SCAN+D4", "starting_structure": "a calculated one from the Materials Project"}, "notes_on_the_results": {"notes": ["Elastic constants in GPa (atoms relaxed under strains of about 1%, x along a and y in the plane of a and b): C₁₁ = 185, C₁₂ = 56.7, C₁₃ = 33.3, C₃₃ = 66.6, C₄₄ = 9.4, C₁₄ = 1.0.", "A polycrystal, by Hill's mean: bulk modulus 66.7 GPa, shear modulus 27.7 GPa, Young's modulus 73.0 GPa, Poisson's ratio 0.32. The crystal is so anisotropic that the mean is only a rough guide, since Reuss's and Voigt's bounds put the shear modulus between 18.0 and 37.4 GPa.", "A scan of these strained cells with the program dftd4 found no sharp step in D4."]}, "run_times": {"this_calculation": ["Our DFT code, r²SCAN+D4 relaxation in a fixed cell for the elastic constants, 4 runs (11 atoms, 196 k-points): from 9 s (5 steps) to 18 s (6 steps) on 16 vCPUs, summing to 56 s.", "Our DFT code, r²SCAN+D4 relaxation in a fixed cell for the elastic constants (11 atoms, 196 k-points, 3 steps): 9 s on 4 vCPUs (AMD EPYC).", "dftd4, D4 dispersion coefficients under strain (11 atoms): 2 s on 4 vCPUs (AMD EPYC).", "Together these used 16 vCPU-minutes."]}}